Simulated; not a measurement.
{"formula": "PbGa2I2Br2", "space_group": "C2/m", "property": "relaxed structure and formation energy", "method": {"name": "r²SCAN+rVV10", "program": "dft", "known_error": "On layered crystals in our tests, it missed measured formation enthalpies by 0.08 eV per atom and volumes by 1.9% on average. Its competing phases and elements may have used any of our builds. Put on one zero, their energies agreed within 0.13 meV per atom in nine of ten, but about one magnetic run in fifty ended in another state."}, "notes": ["A learned potential took the relaxation's first steps, and DFT finished it. No distortion of lower symmetry was looked for, except any that an order of spins or orbitals brings, so the crystal may be unstable against one.", "The values with spin–orbit coupling rest on a further run, with no atom moved. All the others leave it out. In our tests on four compounds of Pb, formation energies lay 0.12 eV per atom below measured enthalpies on average without the coupling, and 0.03 below with it.", "The hull is built from a list of measured and predicted phases of these elements, in the same method. Most of those were relaxed by a learned potential and then loosely by DFT, which in a few left the potential's cell as it was.", "Without spin–orbit coupling, which lowers free atoms of Tl, Pb, Bi and Po, the cohesive energy is too high.", "Our list of phases has no other structure of this formula, so none was compared.", "Without spin–orbit coupling, the gap in r²SCAN+rVV10 of a halide of Tl or Pb is typically about 10% too narrow.", "With spin–orbit coupling a gap in r²SCAN+rVV10 is usually too narrow, so it needn't be nearer the real one than the gap without."], "values": {"formation_energy_eV_per_atom": -0.576, "energy_above_hull_meV_per_atom": 105, "cohesive_energy_eV_per_atom": 2.72, "band_gap_eV": 2.42, "gap_is_direct": false, "least_direct_gap_eV": 2.54, "density_g_per_cm3": 5.03, "volume_Å3_per_atom": 35.88, "magnetic_order": "none", "formation_energy_with_spin_orbit_eV_per_atom": -0.535, "band_gap_with_spin_orbit_eV": 2.11, "least_direct_gap_with_spin_orbit_eV": 2.18, "dimensions_of_bonding": 2, "is_polar": false, "nearest_neighbours_Å": {"Ga–Br": 2.9, "Pb–Br": 3.0, "Pb–I": 3.22}, "neighbours": {"Pb": "2 Br at 3.00 Å and 4 I at 3.22 Å [PbBr₂I₄ octahedron, angles 86 to 94°]", "Ga": "3 Br (1 at 2.90 and 2 at 2.97 Å) and 2 I at 3.51 Å [2 more I at 3.73 Å]", "I": "2 Pb at 3.22 Å and 2 Ga at 3.51 Å", "Br": "3 Ga (1 at 2.90 and 2 at 2.97 Å) and 1 Pb at 3.00 Å"}, "shortest_distances_of_other_pairs_Å": {"Ga–Ga": 3.58}, "lowest_mixture_of_other_formulas": [{"formula": "PbGa2I6", "space_group": "R3", "share_of_atoms": 0.429, "formation_energy_eV_per_atom": -0.604, "structure_is_from": "Alexandria"}, {"formula": "PbBr2", "space_group": "Pnma", "share_of_atoms": 0.214, "formation_energy_eV_per_atom": -1.055, "structure_is_from": "the Materials Project"}, {"formula": "PbGa2Br6", "space_group": "R3", "share_of_atoms": 0.214, "formation_energy_eV_per_atom": -0.914, "structure_is_by_analogy": true}, {"formula": "Ga", "share_of_atoms": 0.143}], "energy_above_that_mixture_meV_per_atom": 105}, "structure": {"cell": {"a": 14.865, "b": 4.403, "c": 8.864, "beta": 120.03}, "sites": [["Pb", "2a", 0, 0, 0], ["Ga", "4i", 0.129, 0, 0.5336], ["I", "4i", 0.4519, 0, 0.215], ["Br", "4i", 0.2172, 0, 0.3059]], "relaxed_in": "r²SCAN+rVV10", "before_relaxation": {"source": "a calculated one from the Alexandria database", "space_group": "C2/m", "cell": {"a": 15.648, "b": 4.499, "c": 8.781, "beta": 119.07}, "sites": [["Pb", "2a", 0, 0, 0], ["Ga", "4i", 0.1405, 0, 0.5441], ["I", "4i", 0.4675, 0, 0.2351], ["Br", "4i", 0.2133, 0, 0.2901]]}}, "notes_on_the_results": {"notes": ["Through its 4 I and 2 Br, Pb shares faces with 2 Ga, edges with 2 Pb, and corners with 8 Ga. Through its 2 I and 3 Br, Ga shares a face with 1 Pb, edges with 4 Ga, and corners with 4 Pb.", "The strongest bonds, judged by their lengths, form layers, and the shortest contact between those is Ga–Ga at 3.58 Å.", "The formation energy is relative to fcc Pb, α-Ga, solid I₂ and solid Br₂.", "No moments survive from a start with parallel spins.", "The band gap is indirect, from a point near k = (1, 0.39, 0) to the zone-boundary point k = (0, 0, 0.5). The least direct gap lies at a point near k = (0.19, 0, 0.2). Here k is in the reciprocal axes of the conventional cell."]}, "run_times": {"relaxation_and_ground_state": ["The learned potential PET-MAD, first guess at the structure, which DFT may not use (7 atoms): 11 s on 4 vCPUs (Intel Xeon).", "r²SCAN+rVV10 single point, 2 runs (7 atoms): 10 s (36 k-points) and 19 s (45 k-points, spin-polarised) on 4 vCPUs (Intel Xeon).", "r²SCAN+rVV10 relaxation (7 atoms, 45 k-points, 10 steps): 43 s on 4 vCPUs (Intel Xeon).", "r²SCAN+rVV10 relaxation (7 atoms, 189 k-points, 5 steps): 22 s on 16 vCPUs (Intel Xeon).", "r²SCAN+rVV10 single point with band energies (7 atoms, 45 k-points, bands at 100 k-points): 14 s on 16 vCPUs (Intel Xeon).", "r²SCAN+rVV10 single point with band energies, 2 runs (7 atoms, 45 k-points): 25 s (bands at 50 k-points) and 29 s (bands at 56 k-points) on 4 vCPUs (Intel Xeon).", "r²SCAN+rVV10+SOC single point with band energies, 2 runs (7 atoms, 36 k-points): 5 s (bands at 13 k-points) and 8 s (with a search for the band edges over many further k-points) on 16 vCPUs (AMD EPYC).", "Together these used 22 vCPU-minutes."]}}